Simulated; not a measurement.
{"material": "amorphous Dy₀.₆Al₀.₄O₁.₅ on InP", "family": "amorphous insulators on silicon, germanium and other cubic channels", "design": {"channel": "InP", "host": "Dy", "guest": "Al", "share": 0.4, "nitrogen": 0}, "what": "one cell of amorphous Dy₀.₆Al₀.₄O₁.₅", "formula": "Al17Dy25O63", "method": "Quenched from the melt with the learned potential PET-MAD, which also gave the vibrations, and relaxed with its cell in r²SCAN (our DFT code). The gap with vibrations is from one snapshot, so its difference from the gap at rest is noisy. A gap is at Γ. It passes over one filled level for every 20 anions, and up to as many empty ones that are spread over fewer than ten atoms. The optical permittivity is from r²SCAN in VASP.", "check_against_measurements": {"summary": "This method failed its check, against internal photoemission from one group on 12 channels and photoemission from seven groups on silicon. Between channels, a change in the insulator's conduction edge over the channel's valence edge was 0.68 eV off (root mean square), where 0.5 was allowed and predicting no change gives 0.70. A change of insulator was 0.69 eV off for electrons, against 0.64, and 0.87 for holes, against 0.92. Without silica, both were about twice as far off as predicting no change. Against internal photoemission, the conduction edges of insulators other than silica lay 0.5 eV too low on silicon, on average, and 0.5 eV too high on germanium. Barriers for holes were 0.7 eV too high on average, and Al₂O₃'s and HfO₂'s on silicon 0.9 to 2.3 eV too high. Nine of the alloy channels weren't compared, SiGe among them. The channel's gap, which the barrier for electrons subtracts, is unchecked, as are the density, the permittivity and the bonds.", "properties": {}}, "known_limit": "Where our DFT code holds a lanthanide's 4f shell in the core, it uses pslibrary's PAW files with an added f projector. That projector was set by agreement with VASP, so a repeat in VASP isn't wholly independent.", "caveats": ["The learned potential treated Dy as Y. DFT has Dy with its 4f shell in the core, so the edges leave out any 4f levels.", "By our own rule, a cell is partly crystallised if its cations' strongest Bragg peak is over half a perfect crystal's. Glassy ones have 0.15 to 0.4 of it, and some lie between.", "The hybrid's gaps of these glasses can miss those of real films by about 2 eV either way. Silica's is 9.9 eV against a measured 8.9 (Afanas'ev and Stesmans, 2000)."], "quench_ps": 13.8, "partly_crystallised": false, "density_g_cm3": 6.583, "optical_permittivity_zz": 3.437, "gap_ev": {"r2scan": 4.403, "hse06": 5.396, "dielectric_dependent_pbe0": 6.511, "dielectric_dependent_pbe0_with_vibrations": 6.325}, "cations": {"Al": {"anions_around": 4.176, "median_bond_angstrom": 1.772}, "Dy": {"anions_around": 6.56, "median_bond_angstrom": 2.301}}, "largest_force_left_ev_angstrom": 0.038, "structure_from_learned_potential": {"lattice_angstrom": [[11.202, 0.0, 0.0], [0.0, 11.202, 0.0], [0.0, 0.0, 11.202]], "sites_fractional": [["O", 0.0479, 0.2384, 0.1184], ["Dy", 0.1655, 0.6454, 0.4666], ["O", 0.2928, 0.9944, 0.2925], ["O", 0.4824, 0.4576, 0.96], ["O", 0.7497, 0.7156, 0.5339], ["O", 0.2545, 0.5976, 0.9626], ["Al", 0.3116, 0.0592, 0.7453], ["Al", 0.3894, 0.5565, 0.8921], ["Dy", 0.7561, 0.5122, 0.1092], ["Al", 0.9355, 0.1787, 0.6515], ["Al", 0.1781, 0.885, 0.3147], ["Al", 0.2755, 0.3849, 0.4265], ["Dy", 0.9562, 0.7466, 0.1669], ["O", 0.7882, 0.2275, 0.6725], ["O", 0.564, 0.3283, 0.6614], ["O", 0.7068, 0.9604, 0.5565], ["Al", 0.4631, 0.8329, 0.7603], ["O", 0.4842, 0.0895, 0.3948], ["O", 0.9404, 0.9248, 0.0751], ["Dy", 0.9478, 0.24, 0.9432], ["O", 0.6203, 0.3342, 0.0923], ["O", 0.4299, 0.3564, 0.381], ["Dy", 0.3898, 0.1514, 0.2327], ["Al", 0.4786, 0.4109, 0.1066], ["O", 0.0567, 0.2678, 0.6218], ["O", 0.1554, 0.8125, 0.8879], ["O", 0.883, 0.659, 0.0039], ["O", 0.8205, 0.9089, 0.8672], ["O", 0.5761, 0.0941, 0.1654], ["Dy", 0.195, 0.3797, 0.7018], ["Dy", 0.6723, 0.052, 0.363], ["Al", 0.761, 0.3285, 0.3417], ["O", 0.7592, 0.4721, 0.5647], ["Dy", 0.0178, 0.9441, 0.8501], ["O", 0.8483, 0.6366, 0.7517], ["O", 0.826, 0.9556, 0.3055], ["O", 0.0746, 0.5645, 0.1415], ["O", 0.1522, 0.8124, 0.1697], ["Al", 0.1586, 0.8695, 0.6353], ["O", 0.7977, 0.1157, 0.0327], ["Dy", 0.4987, 0.3016, 0.838], ["O", 0.2431, 0.7384, 0.6536], ["Dy", 0.7207, 0.0369, 0.7487], ["Dy", 0.1445, 0.1301, 0.4903], ["O", 0.101, 0.5928, 0.7747], ["Dy", 0.9256, 0.9001, 0.4606], ["O", 0.9564, 0.0751, 0.5365], ["Al", 0.8009, 0.9555, 0.0162], ["O", 0.7859, 0.6627, 0.2395], ["O", 0.4221, 0.8195, 0.0901], ["Al", 0.7057, 0.3301, 0.5946], ["O", 0.578, 0.8557, 0.3738], ["O", 0.8999, 0.4045, 0.3347], ["Dy", 0.7207, 0.7227, 0.8889], ["O", 0.3544, 0.3156, 0.1165], ["O", 0.9967, 0.5865, 0.5484], ["O", 0.2832, 0.7559, 0.349], ["O", 0.5985, 0.8761, 0.8216], ["O", 0.3537, 0.0779, 0.0527], ["O", 0.1197, 0.0619, 0.9652], ["Al", 0.521, 0.4846, 0.3465], ["O", 0.2829, 0.2723, 0.5528], ["O", 0.3664, 0.4633, 0.7671], ["O", 0.2136, 0.5039, 0.3262], ["O", 0.5934, 0.1306, 0.8679], ["O", 0.1794, 0.9061, 0.4868], ["Dy", 0.0276, 0.5329, 0.9536], ["Dy", 0.4634, 0.2187, 0.5327], ["Dy", 0.265, 0.638, 0.1792], ["Dy", 0.2269, 0.2206, 0.9915], ["O", 0.0099, 0.8187, 0.6616], ["O", 0.1656, 0.0081, 0.708], ["Al", 0.6335, 0.8212, 0.5199], ["Dy", 0.2496, 0.912, 0.0318], ["O", 0.9249, 0.1082, 0.7927], ["Al", 0.9868, 0.6594, 0.6844], ["O", 0.494, 0.8061, 0.6038], ["Al", 0.6855, 0.1944, 0.1178], ["O", 0.78, 0.2035, 0.2474], ["O", 0.383, 0.0484, 0.6057], ["O", 0.8788, 0.4071, 0.9972], ["Al", 0.2228, 0.6929, 0.817], ["Dy", 0.3955, 0.9157, 0.4463], ["O", 0.3941, 0.697, 0.8146], ["Dy", 0.4372, 0.5945, 0.6246], ["O", 0.374, 0.9441, 0.8348], ["O", 0.1062, 0.3478, 0.8873], ["O", 0.0603, 0.9967, 0.3282], ["O", 0.521, 0.59, 0.4566], ["O", 0.6327, 0.6318, 0.0341], ["O", 0.0016, 0.7375, 0.3653], ["Dy", 0.5843, 0.7501, 0.1824], ["O", 0.6701, 0.4493, 0.3032], ["O", 0.6766, 0.8781, 0.0635], ["O", 0.6089, 0.6156, 0.7358], ["Dy", 0.8486, 0.5863, 0.4105], ["Dy", 0.519, 0.9847, 0.9884], ["Al", 0.7343, 0.6014, 0.6485], ["O", 0.3236, 0.206, 0.8094], ["O", 0.2686, 0.4986, 0.5473], ["O", 0.4622, 0.5377, 0.2047], ["Dy", 0.9491, 0.0773, 0.2016], ["O", 0.6825, 0.2524, 0.457], ["O", 0.1861, 0.2675, 0.3487], ["Dy", 0.0703, 0.3889, 0.2428]]}, "structure_after_r2scan": {"lattice_angstrom": [[11.281, -0.066, 0.25], [-0.066, 10.847, -0.067], [0.25, -0.067, 11.404]], "sites_fractional": [["O", 0.0587, 0.2365, 0.1204], ["Dy", 0.1672, 0.6517, 0.4664], ["O", 0.2828, 0.0176, 0.3265], ["O", 0.4752, 0.4617, 0.9571], ["O", 0.7529, 0.7169, 0.5348], ["O", 0.2471, 0.5976, 0.9554], ["Al", 0.3117, 0.0577, 0.7457], ["Al", 0.383, 0.5562, 0.8871], ["Dy", 0.7642, 0.5117, 0.1138], ["Al", 0.9345, 0.1819, 0.6561], ["Al", 0.176, 0.8949, 0.3177], ["Al", 0.274, 0.3872, 0.4257], ["Dy", 0.956, 0.7515, 0.1695], ["O", 0.7849, 0.2242, 0.673], ["O", 0.5628, 0.3275, 0.6552], ["O", 0.7049, 0.9613, 0.5508], ["Al", 0.4659, 0.8346, 0.7592], ["O", 0.4878, 0.0878, 0.3916], ["O", 0.9381, 0.9288, 0.0692], ["Dy", 0.9603, 0.2349, 0.9491], ["O", 0.6231, 0.341, 0.0884], ["O", 0.428, 0.3535, 0.3761], ["Dy", 0.3911, 0.159, 0.2376], ["Al", 0.4837, 0.42, 0.1021], ["O", 0.0534, 0.2755, 0.6214], ["O", 0.1467, 0.8063, 0.8852], ["O", 0.8856, 0.6615, 0.006], ["O", 0.8179, 0.906, 0.8685], ["O", 0.5703, 0.0958, 0.1599], ["Dy", 0.1943, 0.3778, 0.7025], ["Dy", 0.6736, 0.0466, 0.364], ["Al", 0.7619, 0.3259, 0.3417], ["O", 0.7618, 0.4691, 0.5595], ["Dy", 0.014, 0.9424, 0.849], ["O", 0.8438, 0.6282, 0.751], ["O", 0.8296, 0.9458, 0.3047], ["O", 0.0789, 0.573, 0.1437], ["O", 0.1546, 0.8275, 0.1723], ["Al", 0.1512, 0.8696, 0.635], ["O", 0.7963, 0.1183, 0.0311], ["Dy", 0.5008, 0.3039, 0.8321], ["O", 0.2424, 0.7411, 0.6499], ["Dy", 0.7221, 0.0338, 0.7497], ["Dy", 0.1406, 0.1293, 0.4838], ["O", 0.1, 0.5832, 0.7693], ["Dy", 0.9209, 0.8975, 0.4618], ["O", 0.9566, 0.0698, 0.5468], ["Al", 0.7984, 0.9549, 0.0157], ["O", 0.791, 0.6622, 0.2436], ["O", 0.4149, 0.8077, 0.0915], ["Al", 0.7068, 0.3236, 0.5917], ["O", 0.5774, 0.8514, 0.3746], ["O", 0.9018, 0.4003, 0.3322], ["Dy", 0.7194, 0.717, 0.8904], ["O", 0.3573, 0.323, 0.1209], ["O", 0.9973, 0.589, 0.5472], ["O", 0.2861, 0.7664, 0.3427], ["O", 0.5977, 0.872, 0.8237], ["O", 0.3483, 0.0744, 0.0627], ["O", 0.125, 0.0629, 0.9571], ["Al", 0.523, 0.4847, 0.344], ["O", 0.2804, 0.2669, 0.5484], ["O", 0.3669, 0.4597, 0.7637], ["O", 0.2179, 0.5114, 0.3263], ["O", 0.5927, 0.1304, 0.8672], ["O", 0.1591, 0.8947, 0.4866], ["Dy", 0.0372, 0.5373, 0.9585], ["Dy", 0.4613, 0.2177, 0.5307], ["Dy", 0.2689, 0.6492, 0.1795], ["Dy", 0.2339, 0.2253, 0.9955], ["O", 0.0065, 0.8159, 0.6747], ["O", 0.1673, 0.0101, 0.7075], ["Al", 0.6321, 0.8165, 0.5162], ["Dy", 0.2451, 0.9085, 0.0182], ["O", 0.9238, 0.1126, 0.7954], ["Al", 0.9852, 0.651, 0.687], ["O", 0.4954, 0.8043, 0.6051], ["Al", 0.6845, 0.1972, 0.1171], ["O", 0.776, 0.1999, 0.2435], ["O", 0.3907, 0.043, 0.6096], ["O", 0.8922, 0.4048, 0.0083], ["Al", 0.22, 0.6906, 0.807], ["Dy", 0.3959, 0.9146, 0.4485], ["O", 0.3883, 0.698, 0.8077], ["Dy", 0.4385, 0.5918, 0.623], ["O", 0.3734, 0.9452, 0.8373], ["O", 0.1145, 0.3475, 0.89], ["O", 0.054, 0.0042, 0.3309], ["O", 0.5242, 0.5915, 0.4552], ["O", 0.6373, 0.6234, 0.0388], ["O", 0.0032, 0.7335, 0.3622], ["Dy", 0.5775, 0.7455, 0.1822], ["O", 0.6704, 0.4439, 0.3016], ["O", 0.6711, 0.8764, 0.0619], ["O", 0.6065, 0.6109, 0.7343], ["Dy", 0.8564, 0.5871, 0.41], ["Dy", 0.5172, 0.9855, 0.9909], ["Al", 0.7345, 0.5995, 0.6475], ["O", 0.3278, 0.2065, 0.8107], ["O", 0.2694, 0.5012, 0.5457], ["O", 0.4696, 0.5456, 0.2079], ["Dy", 0.9474, 0.0771, 0.2021], ["O", 0.6873, 0.2443, 0.4568], ["O", 0.1803, 0.2746, 0.352], ["Dy", 0.0756, 0.3931, 0.2426]]}, "run_times": ["r²SCAN and HSE06 on the channel's crystal in our DFT code (8 atoms): 28 s on 16 vCPUs (AMD EPYC).", "melt, quench and vibrations of the glass with PET-MAD, 6 runs (105 atoms): 849 to 992 s each on 4 vCPUs (Intel Xeon).", "r²SCAN relaxation of the glass in our DFT code, 6 runs (105 atoms): 105 to 225 s each on 16 vCPUs (AMD EPYC).", "levels of the glass in our DFT code, once with HSE06 and twice with dielectric-dependent PBE0, 6 runs (105 atoms): 198 to 584 s each on 16 vCPUs (AMD EPYC, Intel Xeon).", "melt and quench of the insulator on the channel with PET-MAD, 10 runs (250 atoms): 512 to 3,224 s each on 16 vCPUs (AMD EPYC, Intel Xeon).", "r²SCAN relaxation of the stack in our DFT code, 10 runs (250 atoms): 255 to 796 s each on 16 vCPUs (AMD EPYC, Intel Xeon)."]}